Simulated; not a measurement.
{"formula": "Ce3As2N2", "space_group": "C2/m", "property": "effective masses", "method": {"name": "r²SCAN without spin–orbit coupling or phonons, as the bare bands' conductivity masses, averaged over each edge's carriers at 300 K", "program": "The DFT code and BoltzTraP2 26.3.1"}, "notes": ["A carrier's mass is the harmonic mean over directions.", "The distance to the next band is the least at one k-point, among the states within 0.1 eV of the edge.", "A density-of-states mass gives the effective density of states at 300 K, and can lie under the conductivity mass where a band isn't parabolic.", "Values are capped at 50 mₑ. A heavier mass is only rough, and the interpolation's noise can make it far too light.", "Coordinates of k are in the reciprocal axes of the conventional cell."], "caution": "Some of these results are doubtful; see the notes after them.", "values": {"electron_mass_mₑ": 12, "electron_masses_by_direction_mₑ": {"along b": 8.2, "at 8° from c": 9.9, "at 8° from the normal to the bc plane": "over 50"}, "electron_density_of_states_mass_mₑ": 10, "effective_density_of_conduction_states_at_300_K_per_cm3": 8.3e+20, "conduction_bottom_at": "zone-boundary point k = (1, 0, 0)", "distance_to_the_next_conduction_band_eV": 0.0, "hole_mass_mₑ": 1.2, "hole_masses_by_direction_mₑ": {"at 15° from c": 0.64, "along b": 1.8, "at 15° from the normal to the bc plane": 2.4}, "hole_density_of_states_mass_mₑ": 2.3, "effective_density_of_valence_states_at_300_K_per_cm3": 8.7e+19, "valence_top_at": "near k = (0, 0.12, 0)", "distance_to_the_next_valence_band_eV": 0.23}, "structure": {"cell": {"a": 12.378, "b": 3.951, "c": 7.046, "beta": 122.09}, "sites": [["Ce", "2a", 0, 0, 0], ["Ce", "4i", 0.1917, 0, 0.7474], ["As", "4i", 0.4361, 0, 0.6545], ["N", "4i", 0.204, 0, 0.0863]], "relaxed_in": "r²SCAN", "starting_structure": "a calculated one from the Alexandria database"}, "ground_state": {"method": "r²SCAN", "program": "dft", "energy_above_hull_meV_per_atom": 19, "magnetic_order": "none"}, "notes_on_the_results": {"notes": ["Electrons, whose edge lies at the zone-boundary point k = (1, 0, 0): 8.17 mₑ along b, 9.91 at 8° from c and 53 at 8° from the normal to the bc plane, with a harmonic mean of 12.4. Their density-of-states mass, with all bands and valleys, is 10.3 mₑ. At the edge's own wavevector, the next band lies 0.12 eV higher. Among the states within 0.1 eV of the edge, that vertical distance falls to zero.", "The conduction band may be cerium's 4f, which r²SCAN misplaces.", "The remaining notes are on the crystal's structure and ground state.", "In r²SCAN, a gap as narrow as this crystal's is often half the real one, or less."], "on_the_method": {"known_error": "We have no test on bands as narrow as its electrons', whose masses depend strongly on the functional, and whose real carriers often hop as small polarons."}}, "run_times": {"this_property": ["r²SCAN single point with band energies, 2 runs (7 atoms, 192 k-points): 9 s (bands at 2 k-points) and 18 s (bands at 112 k-points) on 4 vCPUs (AMD EPYC).", "r²SCAN single point with band energies, 4 runs (7 atoms, 192 k-points): from 9 s (bands at 289 k-points) to 10 s (bands at 320 k-points) on 16 vCPUs (AMD EPYC), summing to 37 s.", "BoltzTraP2, band interpolation and Boltzmann transport (7 atoms, 15 bands, 619 irreducible k-points): 16 s on 4 vCPUs (Intel Xeon).", "Together these used 13 vCPU-minutes."]}}